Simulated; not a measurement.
{"formula": "LiCoO2", "space_group": "R-3m", "property": "the optical frequencies, with the atoms that move in each", "method": {"name": "lattice dynamics at Γ, starting from the crystal as relaxed in r²SCAN+U (U = 2.3 eV on Co)", "program": "our DFT code", "run_in": "r²SCAN+U", "as_run": ["Our DFT code calculated the vibrations at Γ by perturbation theory in r²SCAN+U, for the relaxed crystal."], "in_general": "The harmonic frequencies at the zone centre of the primitive cell are calculated in the ground state's own method and magnetic order, for a metal or an insulator. They leave out the longitudinal shift, anharmonicity and the rest of the zone, so they can't show that a crystal is stable. Against 15 or more crystals' measurements, r²SCAN's and HSE06's highest frequency was typically 2 or 3% off, more if soft. Our DFT code gives the force constants, or VASP the forces on displaced atoms, from which our own scripts take them. The scripts impose the crystal's symmetry and the acoustic sum rule, and find the modes."}, "structure": {"cell": {"a": 2.807, "c": 14.002}, "sites": [["Li", "3a", 0, 0, 0], ["Co", "3b", 0, 0, 0.5], ["O", "6c", 0, 0, 0.2398]], "relaxed_in": "r²SCAN+U (U = 2.3 eV on Co)", "starting_structure": "a measured one from the Crystallography Open Database"}, "values": {"lowest_optical_vibration_at_Γ_in_cm⁻¹": 248, "highest_vibration_at_Γ_without_the_longitudinal_shift_in_cm⁻¹": 616}, "notes_on_the_results": {"notes": ["Our DFT code calculated the vibrations at Γ by perturbation theory in r²SCAN+U, for the relaxed crystal.", "Optical vibrations at Γ in cm⁻¹, each with the element that has the largest share of its kinetic energy: 248 (×2, 93% Li), 412 (88% Li), 505 (×2, 100% O), 559 (×2, 66% O), 613 (100% O), 616 (55% O). In a polar crystal these are the transverse frequencies.", "Each element's frequency in cm⁻¹, if one of its atoms moved in every primitive cell, all in step, with the other atoms held, as a root mean square over sites and directions: Li 308, Co 352 and O 505. That leaves out the forces between an atom and its own copies, the nearest 2.8 Å away, so an atom that moved alone could be far faster. The root mean square of all the frequencies at Γ, with the three acoustic ones as zero, is 427 cm⁻¹."]}, "run_times": {"this_calculation": ["Our DFT code, r²SCAN+U DFPT Γ-point phonons with their ground state (4 atoms, 500 k-points): 39 s on 4 vCPUs (Intel Xeon)."]}}